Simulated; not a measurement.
{"formula": "CaPt(BO3)2", "space_group": "R-3", "property": "spin–orbit splittings at the band edges", "method": {"name": "r²SCAN with spin–orbit coupling", "program": "dft", "known_error": "In our tests on 11 semiconductors with no atom heavier than tellurium, r²SCAN's split-off energies were typically 5% under the measured ones (in Carrier and Wei, arXiv:cond-mat/0403409), while its gaps are usually too narrow, and its spin splittings have had only one test against measurement (Sakano et al., arXiv:1205.3005)."}, "notes": ["The bands, and so the gap, were made self-consistent with spin–orbit coupling, with no atom moved.", "The crystal has an inversion, which with time reversal keeps every level twofold, so no band's spins are split.", "Coordinates of k are in the reciprocal axes of the conventional cell.", "The remaining notes are on the crystal's structure and ground state.", "In our tests on compounds of Rh, Ir, Pd, Pt or Au with oxygen or a halogen, the gap in r²SCAN was typically 30 to 50% narrower than HSE06's, which may itself be too wide."], "values": {"r²SCAN_gap_without_the_coupling_eV": 2.73, "r²SCAN_gap_with_the_coupling_eV": 2.72, "valence_top_at": "near k = (0.49, −0.07, 0.62)", "conduction_bottom_at": "zone-boundary point k = (0, 0.5, 1)", "valence_spin_splitting_meV": 0, "valence_spin_splitting_coefficient_α_eV_Å": 0, "conduction_spin_splitting_meV": 0, "conduction_spin_splitting_coefficient_α_eV_Å": 0}, "structure": {"cell": {"a": 4.793, "c": 16.033}, "sites": [["Ca", "3a", 0, 0, 0], ["Pt", "3b", 0, 0, 0.5], ["B", "6c", 0, 0, 0.2349], ["O", "18f", 0.0266, 0.2989, 0.2397]], "relaxed_in": "r²SCAN", "starting_structure": "a calculated one, made by putting other elements into a structure from the Materials Project or the Crystallography Open Database and relaxing it with the learned potential PET-OMat"}, "ground_state": {"method": "r²SCAN", "program": "dft", "energy_above_hull_meV_per_atom": 10, "magnetic_order": "none"}, "notes_on_the_results": {"notes": ["Without the coupling, the valence edge at the zone-boundary point k = (0.5, 0, 0.5) has three levels within 1.03 eV. With it, the second pair of levels there lies 648 meV lower than the first, and the third 1.22 eV lower. The closest fit to one threefold level has a split-off energy of 544 meV. That doesn't count as a value, since levels so far apart may be unrelated, and fit by chance.", "Without the coupling, the conduction edge isn't a threefold level that lies clear of the other bands, so it gets no split-off energy."]}, "run_times": {"this_property": ["r²SCAN+SOC single point with band energies (10 atoms, 98 k-points, with a search for the band edges over many further k-points): 7 s on 16 vCPUs (AMD EPYC)."]}}